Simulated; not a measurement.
{"formula": "Mo2Rh", "space_group": "I4/mmm", "property": "Bader charges", "method": {"name": "r²SCAN, with Bader's analysis of the density", "program": "our DFT code", "known_error": "In our tests on over 100 crystals, our DFT code's and VASP's mean charges of an element differed by 0.01 e in the median, and by about 0.3 e at most, in perchlorates, where our DFT code's match a calculation with all the electrons."}, "notes": ["A Bader charge is not an oxidation state: in a salt it's usually smaller, and in an alloy it also counts how the atoms share the space.", "Our own script averages the atoms' charges, and gives any maximum of the density on a bond between two like atoms of a non-metal or metalloid to those atoms.", "Electrons between the atoms, as in an electride, count as an atom's unless the density has a maximum there."], "structure": {"cell": {"a": 2.701, "c": 12.309}, "sites": [["Mo", "4e", 0, 0, 0.3413], ["Rh", "2a", 0, 0, 0]], "relaxed_in": "r²SCAN", "starting_structure": "a calculated one from the Alexandria database"}, "values": {"mean_charges_e": {"Mo": 0.35, "Rh": -0.7}, "mean_basin_volumes_Å3": {"Mo": 14.8, "Rh": 15.4}}, "ground_state": {"method": "r²SCAN", "program": "our DFT code", "energy_above_hull_meV_per_atom": 83, "magnetic_order": "none"}, "run_times": {"this_property": ["Our DFT code, r²SCAN single point with Bader charges (3 atoms, 4,608 k-points): 21 s on 4 vCPUs (Intel Xeon)."]}}